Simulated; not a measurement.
{"formula": "CaCoZn", "space_group": "Cm", "property": "magnetocrystalline anisotropy and orbital moments", "method": {"name": "r²SCAN with spin–orbit coupling, in the projected form, by second variation, summed by tetrahedra, without the spins' canting", "program": "dft", "known_error": "On 20 ferromagnetic metals in our tests, given their measured structures and orders, it had the measured easy direction for 16 and the anisotropy constant within a factor of two for 10, but another order can reverse its sign. r²SCAN has no unique form for spins that can tilt. On 60 random magnets with small cells, in the DFT code but with smearing, older PAW data and coarser k-meshes, the spin–orbit part in its multicollinear form, which we trust less, differed from the projected form's by a median of 21%, and had the other sign for 6."}, "notes": ["The anisotropy is for 0 K, and includes the dipolar energy. We haven't tested the orbital moments against measurements.", "An element's sites are numbered as they come in the structure.", "The remaining notes are on the crystal's structure and ground state.", "r²SCAN puts the magnetic metals Cr, Fe and Co too low in energy beside many of their compounds, so one that has been made can seem unstable, most of all where that element is among its competing phases.", "r²SCAN can give a metal moments that are too large, or that the real one lacks, and can choose the wrong order."], "caution": "Some of these results are doubtful; see the notes after them.", "structure": {"cell": {"a": 10.472, "b": 4.062, "c": 5.317, "beta": 93.87}, "sites": [["Ca", "2a", 0, 0, 0], ["Ca", "2a", 0.4301, 0, 0.5036], ["Co", "2a", 0.1619, 0, 0.5358], ["Co", "2a", 0.6999, 0, 0.7435], ["Zn", "2a", 0.2732, 0, 0.9855], ["Zn", "2a", 0.7069, 0, 0.2612]], "relaxed_in": "r²SCAN", "starting_structure": "a calculated one from the Alexandria database"}, "values": {"anisotropy_constant_MJ_per_m3": 0.047, "anisotropy_energy_meV_per_magnetic_atom": 0.017, "easy_axis": "[1 0 0.95]", "hard_axis": "b", "direction_is_clear_of_the_k_point_error": false, "spin_magnetisation_T": 0.28, "orbital_moments_μB": {"spins along [1 0 0.95]": {"Ca2": 0.0, "Co1": 0.076, "Co2": 0.078, "Zn2": -0.002}, "spins along [−0.22 0 1]": {"Ca2": -0.003, "Co1": 0.068, "Co2": 0.072, "Zn2": 0.0}}}, "ground_state": {"method": "r²SCAN", "program": "dft", "energy_above_hull_meV_per_atom": 117, "magnetic_order": "ferromagnetic"}, "notes_on_the_results": {"notes": ["Spin–orbit coupling is added to the collinear state by second variation. In r²SCAN the spin moments within atomic spheres are Ca1 −0.05, Ca2 −0.07, Co1 1.66, Co2 1.73, Zn2 −0.04 μB.", "The easiest direction comes out as [1 0 0.95]. Spins along [−0.22 0 1] cost 0.0166 meV per magnetic atom more, and along b, the hardest, 0.0713. The barrier between the first two is K = 0.047 MJ/m³, to within about 0.032 from the k-points and how they are summed. K is too near its error, so which direction is easier isn't settled.", "In meV per magnetic atom, the energy along [−0.22 0 1] less that along [1 0 0.95] is made of +0.0181 from spin–orbit coupling in second variation with smearing, +0.0012 from removing the smearing and −0.0027 from the dipolar fields between the atoms (without a sample's shape). Half the change in each element's spin–orbit energy is Ca −0.0005, Co +0.0238, Zn −0.0048. That splits what two elements cause together equally between them, and would add up to the first part if second order were exact.", "Orbital moments are means over a site's atoms, projected on orthogonalised (Löwdin) atomic orbitals, in second variation, and positive where parallel to the atom's spin.", "The anisotropy field 2|K|/M would be 0.42 T and the hardness 0.86, but no field, magnetic hardness or energy product is given as a value, since K's sign isn't settled.", "The dipolar part is summed over the spin density of the run without spin–orbit coupling. It leaves out each atom's field on itself, taking an atom to be all the points that lie nearest to it. With touching spheres as the atoms, it would be −0.0048 meV per magnetic atom, in place of −0.0027.", "In its projected form, r²SCAN sees the spin density only along the direction that is being tested, so a tilt of the spins away from that direction has no exchange field. Symmetry lets the spins cant when they lie along some of these directions. The projected form leaves out the energy of that canting, which can exceed the whole anisotropy, and reverse its sign.", "The finest k-mesh has 3,072 points. The directions' energies are summed on it by tetrahedra, which have no smearing but converge more slowly with the k-mesh. The density, the spin and orbital moments and the elements' shares have a Gaussian smearing of 0.1 eV. The PAW data and the cutoff, of 561 eV, are the defaults of the DFT code."]}, "run_times": {"this_property": ["r²SCAN single point (6 atoms, 384 k-points, spin-polarised): 1.8 min on 4 vCPUs (Intel Xeon).", "NumPy and SciPy, dipolar sum over the spin density: 6 s on 4 vCPUs (Intel Xeon).", "r²SCAN single point with force-theorem magnetic anisotropy, continued from the converged state (6 atoms, 384 k-points, 3,072-point k-mesh for the non-self-consistent bands, spin-polarised): 15 min on 4 vCPUs (Intel Xeon).", "Together these used 67 vCPU-minutes."]}}